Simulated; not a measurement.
{"material": "amorphous SiO₂/largely crystalline HfO₂ with an oxide layer of 75% Tb and 25% Sc", "family": "dipole layers between amorphous silica and largely crystalline hafnia", "design": {"dopant": "Sc", "codopant": "Tb", "share": 75}, "added_cations_1e14_per_cm2": {"Sc": 1.81, "Tb": 5.44}, "method": "Learned potentials made this structure. NEP89 quenched the two films, and PET-MAD relaxed them, and then, with every mass set to 25 u, melted the middle of the stack at 5000 K, held it at 3200 K for 4.5 ps, cooled it to 1400 K in 9 ps and then to 100 K, and relaxed it. r²SCAN in our DFT code at 500 eV (PAW, Γ point, dipole correction) then relaxed it for up to 12 steps, towards 0.12 eV/Å. Atoms tagged 0 stayed where the potentials put them, and those tagged 2 moved as one body. The undoped stacks' and crystalline oxides' values were calculated beforehand in our DFT code, with the same PAW files. A threshold shift is the vacuum step of a blank, which is the same stack with a layer of HfO₂, less this stack's. The learned potential is poor for open 4f shells, so it melted Y in place of Tb, and only the DFT relaxation tells the two apart. There Tb is trivalent, with its 4f electrons held in the core, so their levels are left out of the gap.", "check_against_measurements": "This method missed its check: for six elements, differences between mean shifts were 0.32 V off, where 0.25 was allowed and predicting no change gives 0.44. That supports a large change's direction, and not its size. The other quantities are unchecked. Measured with Sc alone, in other stacks: −0.05 V for a whole film of its oxide, with fixed charge taken out (Adachi et al., ECS Transactions 11(4), 157, 2007). No measured shift was compared for Tb.", "limits": "There is no silicon channel, gate metal or fixed charge, and the layer was put at the interface by hand. The potentials have no explicit long-range electrostatics. PET-MAD's energies favour large dipoles more than r²SCAN's do, so it probably exaggerates differences between layers. The slab's free faces can set its gap. The melt's height is fixed by an assumed volume for each oxide, which the added thickness mostly repeats.", "note": "This is one small glass. Its step scatters from glass to glass by 0.6 to 1.2 V, depending on the layer, so only the mean of many is a prediction. A state's shares are as our DFT code divides it among the atoms, and another division would give other shares.", "caution": "Some of these results are doubtful; see the notes after them.", "zero_of_the_shifts": "The blank only adds HfO₂ to HfO₂, which should shift nothing, yet its vacuum step lies 0.26 ± 0.05 V from that of the stack with no layer, for an unknown cause. So the zero of these shifts is unsure by about that much, and those from the blank were mostly more negative than the measured ones. This layer's mean shift is negative from the blank and positive from the stack with no layer, so the calculation doesn't show which way it moves a threshold.", "threshold_shift_of_all_cells_V": {"mean": -0.254, "standard_error": 0.078, "cells": 127, "mean_from_the_stack_with_no_layer": 0.014}, "r2SCAN": {"vacuum_step_hafnia_less_silica_eV": -2.754, "slab_gap_eV": 1.762, "highest_filled_state_shares": {"O": 0.93, "Si": 0.07, "Hf": 0.0, "Tb": 0.0, "Sc": 0.0}, "lowest_empty_state_shares": {"O": 0.51, "Si": 0.0, "Hf": 0.32, "Tb": 0.14, "Sc": 0.03}, "threshold_shift_V": 1.094, "largest_force_left_eV_per_angstrom": 0.107, "dopants": {"Sc": {"effective_coordination_number": 3.73, "oxygen_bond_angstrom": 1.988, "share_of_its_oxygens_on_Si": 0.5, "share_of_its_oxygens_on_Hf": 0.38}, "Tb": {"effective_coordination_number": 4.67, "oxygen_bond_angstrom": 2.268, "share_of_its_oxygens_on_Si": 0.48, "share_of_its_oxygens_on_Hf": 0.62}}, "Si_O_Si_bridges": 39, "oxygens_on_one_Si": 18, "O_O_bonds": 0}, "structure_from_the_learned_potentials": {"cell_angstrom": [10.5, 10.5, 29.0], "elements": "O O O O O O Si O O O O Si O Si O O O O O O Si Si O O O Si O O Si Si O O Si O O O Si Si O O O Si O Si O Si O O O O O Si Si Si O O Si Si O Si O Si O Si O O O Si O O O Si O Hf Hf O O Hf O Hf Hf O O Hf O O Hf O O O O O Hf Hf Hf O O O O O O Hf O Hf O O O Hf O Hf O Hf Hf Hf O O Hf O O O O O O Hf O O O O O O O O Hf O O O Hf Hf O O Hf Hf O O O Tb O O Tb Sc O O O Sc O Tb Tb O Tb Tb O O O O", "tags": "01110010100100101010101110010100001011001011010001100111001001001101110112221122112222222111111122212222122211122111112121111222112112212122211111111111111111111111", "positions_angstrom": [[5.513, 0.102, 5.477], [9.901, 0.626, 9.837], [8.359, 9.885, 11.433], [6.217, 7.002, 10.388], [1.048, 9.253, 6.241], [4.401, 6.578, 8.365], [4.31, 3.577, 9.575], [0.268, 1.223, 5.436], [6.527, 1.745, 12.595], [9.171, 1.807, 7.422], [7.974, 6.078, 5.308], [2.722, 7.612, 15.048], [6.774, 4.021, 6.286], [9.333, 6.546, 8.05], [7.081, 4.187, 11.375], [2.059, 8.61, 8.554], [8.89, 6.189, 15.082], [5.366, 3.629, 8.368], [9.21, 6.434, 9.632], [2.837, 3.448, 8.928], [5.16, 7.648, 9.299], [8.251, 4.642, 6.087], [4.224, 4.879, 10.529], [7.626, 6.403, 12.775], [4.005, 3.666, 12.912], [6.03, 10.327, 8.491], [4.247, 4.987, 6.323], [6.118, 0.012, 10.062], [10.263, 1.562, 8.575], [2.383, 8.559, 10.174], [8.074, 7.434, 7.495], [4.642, 2.486, 6.069], [9.298, 1.867, 5.802], [9.106, 3.44, 5.365], [1.012, 10.234, 13.71], [2.879, 0.58, 5.976], [6.578, 2.686, 11.21], [1.144, 5.958, 11.29], [4.71, 0.629, 7.951], [7.489, 8.835, 5.381], [3.536, 0.508, 13.276], [4.408, 0.924, 6.361], [1.367, 7.516, 10.871], [2.374, 9.843, 12.977], [7.22, 0.104, 7.438], [3.888, 5.028, 12.102], [5.75, 8.758, 8.254], [9.016, 5.047, 7.476], [2.831, 7.26, 6.42], [1.136, 5.136, 9.886], [2.354, 9.795, 11.304], [1.318, 0.357, 6.356], [1.547, 7.996, 7.147], [1.36, 4.057, 8.654], [2.388, 5.586, 12.256], [1.158, 4.384, 7.163], [7.268, 7.373, 6.062], [4.265, 6.544, 6.743], [6.559, 1.232, 15.383], [5.257, 3.793, 6.755], [1.049, 0.831, 7.893], [6.184, 6.911, 12.019], [5.643, 7.14, 6.101], [7.098, 10.354, 5.826], [5.07, 2.464, 10.569], [4.011, 8.298, 10.291], [0.276, 7.023, 7.43], [8.856, 0.863, 11.038], [4.924, 6.164, 12.635], [0.142, 3.007, 9.268], [8.124, 0.929, 5.164], [7.863, 5.348, 14.11], [4.396, 9.824, 17.965], [0.441, 2.007, 23.405], [0.442, 7.262, 23.403], [5.694, 3.16, 23.827], [1.465, 2.792, 14.792], [3.764, 5.949, 19.692], [9.196, 8.411, 23.828], [9.193, 9.847, 22.3], [0.606, 0.834, 19.593], [6.435, 5.192, 14.792], [2.187, 8.409, 23.83], [7.441, 7.263, 23.408], [7.441, 0.758, 21.819], [3.941, 0.757, 21.817], [2.192, 4.596, 22.307], [5.692, 8.411, 23.836], [9.192, 5.969, 23.777], [2.281, 8.83, 16.092], [8.952, 4.818, 20.073], [2.298, 2.077, 19.061], [5.174, 5.435, 16.269], [8.153, 1.833, 14.015], [6.336, 8.82, 18.685], [1.248, 3.909, 17.313], [7.445, 3.484, 22.012], [3.942, 6.009, 21.822], [0.445, 6.0, 21.824], [7.992, 7.642, 18.982], [0.443, 3.474, 22.014], [3.941, 7.26, 23.408], [5.689, 0.72, 23.774], [2.191, 9.845, 22.298], [9.946, 5.684, 17.648], [0.442, 8.724, 22.005], [2.194, 5.967, 23.778], [5.693, 4.6, 22.302], [2.591, 7.338, 18.887], [5.217, 0.89, 16.763], [0.912, 10.421, 17.83], [5.691, 9.848, 22.304], [9.196, 4.598, 22.306], [7.207, 5.828, 19.629], [5.625, 4.743, 20.207], [9.305, 10.408, 20.064], [8.572, 7.006, 16.996], [6.866, 8.473, 16.701], [2.19, 3.156, 23.835], [9.32, 1.591, 12.428], [3.942, 3.483, 22.017], [8.565, 3.86, 14.052], [4.116, 6.964, 15.644], [2.456, 9.062, 18.062], [5.917, 10.188, 20.159], [9.191, 0.717, 23.772], [3.943, 8.731, 22.019], [0.441, 0.75, 21.82], [9.944, 2.47, 19.213], [3.3, 1.335, 16.232], [7.441, 6.01, 21.824], [4.18, 3.732, 15.771], [3.095, 3.174, 17.478], [9.192, 3.159, 23.832], [5.69, 5.969, 23.776], [7.11, 0.286, 17.865], [7.442, 2.014, 23.401], [8.146, 10.069, 16.156], [7.441, 8.731, 22.017], [2.19, 0.715, 23.77], [3.941, 2.01, 23.403], [0.231, 4.399, 19.067], [9.324, 1.234, 15.637], [6.892, 5.654, 17.556], [4.999, 2.188, 18.192], [5.316, 10.4, 11.943], [2.932, 8.41, 13.605], [8.041, 9.986, 14.16], [4.022, 0.904, 19.734], [3.335, 2.495, 14.261], [4.021, 4.916, 17.992], [10.3, 5.53, 12.069], [1.621, 6.434, 15.046], [8.299, 8.637, 12.83], [2.04, 4.779, 20.067], [7.841, 1.335, 19.717], [0.412, 4.779, 15.375], [6.26, 8.465, 12.547], [9.12, 4.532, 10.509], [0.987, 0.668, 15.615], [7.85, 2.011, 10.368], [5.407, 7.239, 19.437], [2.262, 10.034, 20.05], [9.502, 8.719, 16.525]]}, "structure_after_r2SCAN": {"cell_angstrom": [10.5, 10.5, 29.0], "elements": "O O O O O O Si O O O O Si O Si O O O O O O Si Si O O O Si O O Si Si O O Si O O O Si Si O O O Si O Si O Si O O O O O Si Si Si O O Si Si O Si O Si O Si O O O Si O O O Si O Hf Hf O O Hf O Hf Hf O O Hf O O Hf O O O O O Hf Hf Hf O O O O O O Hf O Hf O O O Hf O Hf O Hf Hf Hf O O Hf O O O O O O Hf O O O O O O O O Hf O O O Hf Hf O O Hf Hf O O O Tb O O Tb Sc O O O Sc O Tb Tb O Tb Tb O O O O", "tags": "01110010100100101010101110010100001011001011010001100111001001001101110112221122112222222111111122212222122211122111112121111222112112212122211111111111111111111111", "positions_angstrom": [[5.513, 0.102, 5.477], [9.906, 0.649, 9.841], [8.45, 9.949, 11.459], [6.218, 7.103, 10.332], [1.048, 9.253, 6.241], [4.401, 6.578, 8.365], [4.286, 3.606, 9.539], [0.268, 1.223, 5.436], [6.411, 1.686, 12.399], [9.171, 1.807, 7.422], [7.974, 6.078, 5.308], [2.544, 8.135, 14.803], [6.774, 4.021, 6.286], [9.333, 6.546, 8.05], [7.097, 4.084, 11.348], [2.059, 8.61, 8.554], [8.664, 6.7, 14.904], [5.366, 3.629, 8.368], [9.235, 6.389, 9.639], [2.837, 3.448, 8.928], [5.132, 7.685, 9.269], [8.251, 4.642, 6.087], [4.27, 4.937, 10.466], [7.535, 6.614, 12.626], [4.418, 3.77, 12.837], [6.03, 10.327, 8.491], [4.247, 4.987, 6.323], [6.104, -0.005, 10.064], [10.263, 1.562, 8.575], [2.383, 8.597, 10.14], [8.074, 7.434, 7.495], [4.642, 2.486, 6.069], [9.298, 1.867, 5.802], [9.106, 3.44, 5.365], [0.659, 10.39, 13.371], [2.879, 0.58, 5.976], [6.512, 2.628, 11.042], [1.258, 5.926, 11.337], [4.71, 0.629, 7.951], [7.489, 8.835, 5.381], [3.109, 0.962, 13.022], [4.408, 0.924, 6.361], [1.55, 7.476, 10.957], [2.093, 10.191, 12.716], [7.22, 0.104, 7.438], [4.036, 5.088, 12.048], [5.75, 8.758, 8.254], [9.016, 5.047, 7.476], [2.831, 7.26, 6.42], [1.146, 5.092, 9.97], [2.248, 9.962, 11.072], [1.318, 0.357, 6.356], [1.547, 7.996, 7.147], [1.359, 4.073, 8.649], [2.445, 5.37, 12.321], [1.163, 4.465, 7.196], [7.268, 7.373, 6.062], [4.265, 6.544, 6.743], [6.314, 1.851, 15.143], [5.257, 3.793, 6.755], [1.049, 0.831, 7.893], [6.117, 7.168, 11.938], [5.643, 7.14, 6.101], [7.098, 10.354, 5.826], [4.968, 2.434, 10.489], [4.018, 8.404, 10.275], [0.276, 7.023, 7.43], [8.797, 0.936, 10.967], [4.832, 6.418, 12.516], [0.144, 3.013, 9.269], [8.124, 0.929, 5.164], [7.69, 5.709, 14.027], [4.089, 10.481, 17.69], [0.096, 2.754, 23.086], [0.096, 8.009, 23.085], [5.349, 3.908, 23.508], [1.218, 3.162, 14.365], [3.464, 6.596, 19.37], [8.85, 9.159, 23.509], [8.847, 10.594, 21.981], [0.246, 1.482, 19.225], [6.263, 5.507, 14.678], [1.841, 9.157, 23.511], [7.096, 8.011, 23.09], [7.096, 1.505, 21.5], [3.595, 1.505, 21.498], [1.846, 5.343, 21.988], [5.347, 9.158, 23.517], [8.847, 6.717, 23.458], [2.054, 9.378, 15.798], [8.611, 5.396, 19.808], [1.905, 2.78, 18.714], [4.901, 5.952, 16.036], [7.898, 2.265, 13.762], [6.041, 9.478, 18.455], [0.86, 4.602, 16.903], [7.1, 4.231, 21.693], [3.596, 6.756, 21.503], [0.099, 6.748, 21.505], [7.684, 8.307, 18.764], [0.098, 4.222, 21.696], [3.596, 8.007, 23.089], [5.343, 1.467, 23.455], [1.845, 10.592, 21.98], [9.672, 6.528, 17.672], [0.096, 9.472, 21.686], [1.849, 6.715, 23.459], [5.348, 5.348, 21.984], [2.313, 8.0, 18.579], [4.965, 1.524, 16.514], [0.607, 11.044, 17.483], [5.346, 10.596, 21.985], [8.85, 5.346, 21.987], [6.928, 6.485, 19.346], [5.304, 5.429, 19.904], [8.948, 11.109, 19.748], [8.336, 7.615, 16.787], [6.597, 9.098, 16.494], [1.844, 3.904, 23.516], [9.171, 1.907, 12.25], [3.597, 4.23, 21.699], [8.489, 4.289, 13.932], [3.938, 7.53, 15.432], [2.17, 9.709, 17.766], [5.56, 10.892, 19.875], [8.845, 1.464, 23.453], [3.597, 9.479, 21.7], [0.096, 1.498, 21.501], [9.586, 3.11, 18.836], [3.042, 1.919, 15.926], [7.095, 6.757, 21.505], [3.748, 4.4, 15.42], [2.678, 3.832, 17.086], [8.847, 3.906, 23.513], [5.344, 6.716, 23.458], [6.806, 0.943, 17.621], [7.097, 2.761, 23.082], [7.893, 10.658, 15.97], [7.095, 9.479, 21.698], [1.845, 1.462, 23.452], [3.595, 2.757, 23.084], [-0.06, 5.052, 18.74], [9.104, 1.73, 15.355], [6.638, 6.266, 17.302], [4.701, 2.884, 17.857], [4.974, 10.49, 11.789], [2.892, 8.896, 13.371], [7.737, 10.464, 14.019], [3.671, 1.627, 19.405], [3.136, 2.88, 13.982], [3.686, 5.502, 17.697], [10.424, 5.566, 12.202], [1.438, 6.992, 14.669], [8.171, 8.92, 12.967], [1.719, 5.47, 19.763], [7.513, 2.119, 19.4], [0.298, 5.19, 14.515], [6.154, 8.697, 12.498], [9.167, 4.495, 10.543], [0.724, 1.075, 15.206], [7.75, 1.954, 10.162], [5.084, 7.899, 19.133], [1.921, 10.735, 19.733], [9.258, 9.29, 16.214]]}, "notes_on_the_results": {"known_limit": "Where our DFT code holds a lanthanide's 4f shell in the core, it uses pslibrary's PAW files with an added f projector. That projector was set by agreement with VASP, so a repeat in VASP isn't wholly independent. "}, "run_times": ["melt and quench of 2 cells with the learned potential PET-MAD, 64 runs (164 atoms): 1,965 to 4,419 s each on 4 vCPUs (AMD EPYC, Intel Xeon).", "r²SCAN relaxation in our DFT code, 128 runs (164 atoms): 109 to 863 s each on 16 vCPUs (AMD EPYC, Intel Xeon).", "HSE06 single point in our DFT code, 4 runs (164 atoms): 542 to 845 s each on 16 vCPUs (AMD EPYC, Intel Xeon)."]}